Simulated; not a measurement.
{"formula": "La2Mo3O12", "space_group": "P-42_1m", "property": "electronic permittivity and Born charges", "method": {"name": "HSE06 perturbation theory, with the ions held, on the structure from r²SCAN", "program": "dft", "known_error": "In our tests of HSE06 on 19 crystals without moments, the electronic permittivity was typically 2% from the measured one, and at worst 35% too low."}, "notes": ["The indices and the reflectance, at normal incidence, hold well below the gap and above the vibrations, and the polarisability is by Clausius and Mossotti's relation. A single permittivity is a mean over directions, and the single index and the reflectance follow from the mean electronic permittivity. The principal indices are listed lowest first, and the birefringence is their spread.", "Tensors have x along a and y in the plane of a and b, and a Born tensor is that of the atom at its site's listed position, with a row for each direction of the field. An element's sites are numbered in the structure's order.", "The structure's stability wasn't tested in HSE06.", "The remaining notes are on the crystal's structure and ground state.", "In a wide-gap oxide of Ti, V, Nb, Ta, Mo or W, the gap in r²SCAN is typically 0 to 15% below the measured edge of absorption, by our tests."], "values": {"electronic_permittivity": 3.01, "refractive_index": 1.73, "principal_refractive_indices": [1.72, 1.72, 1.764], "birefringence": 0.044, "reflectance_below_the_gap": 0.072, "electronic_polarisability_Å3_per_formula_unit": 30.9, "electronic_permittivity_tensor": [[2.96, 0, 0], [0, 2.96, 0], [0, 0, 3.11]], "born_charges_e": [{"site": "La", "mean": 5.09, "tensor": [[4.91, -0.33, -0.15], [-0.33, 4.91, -0.15], [0.21, 0.21, 5.44]]}, {"site": "Mo1", "mean": 4.28, "tensor": [[3.77, -0.69, 0], [0.69, 3.77, 0], [0, 0, 5.3]]}, {"site": "Mo2", "mean": 4.03, "tensor": [[4.08, 0.1, -0.14], [0.1, 4.08, -0.14], [0.11, 0.11, 3.94]]}, {"site": "O1", "mean": -1.73, "tensor": [[-0.67, -0.04, 0.09], [-0.04, -0.67, 0.09], [-0.14, -0.14, -3.86]]}, {"site": "O2", "mean": -2.11, "tensor": [[-2.65, -0.92, -0.55], [-0.92, -2.65, -0.55], [-0.54, -0.54, -1.03]]}, {"site": "O3", "mean": -1.76, "tensor": [[-3.44, 0.69, 0.87], [0.5, -0.86, -0.29], [0.89, -0.33, -0.98]]}, {"site": "O4", "mean": -1.95, "tensor": [[-1.13, 0.89, -0.89], [0.59, -2.13, 1.44], [-0.79, 1.75, -2.59]]}]}, "structure": {"cell": {"a": 7.67, "c": 10.978}, "sites": [["La", "4e", 0.1911, 0.6911, 0.262], ["Mo", "2a", 0, 0, 0], ["Mo", "4e", 0.2101, 0.7101, 0.6447], ["O", "4e", 0.1984, 0.6984, 0.4854], ["O", "4e", 0.3701, 0.8701, 0.6887], ["O", "8f", 0.0065, 0.7739, 0.7025], ["O", "8f", 0.0419, 0.8174, 0.0931]], "relaxed_in": "r²SCAN", "starting_structure": "a guess, made by putting other elements into another crystal's structure, and relaxing or resizing it with learned potentials"}, "ground_state": {"method": "r²SCAN", "program": "dft", "energy_above_hull_meV_per_atom": 16, "magnetic_order": "none"}, "notes_on_the_results": {"notes": ["The remaining notes are on the crystal's structure and ground state.", "The crystal lies 16 meV per atom above another structure of this formula, in space group C2/c."]}, "run_times": {"this_property": ["HSE06 single point (34 atoms, 4 k-points): 17 s on 16 vCPUs (AMD EPYC).", "HSE06 DFPT permittivity and Born charges with their ground state (34 atoms, 4 k-points): 12 min on 16 vCPUs (AMD EPYC).", "Together these used 3.2 vCPU-hours."]}}